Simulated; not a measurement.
{"formula": "CuAsO4", "space_group": "C2/m", "property": "point defect", "of": {"defect": "interstitial H"}, "method": {"name": "HSE06 supercell at one k-point, with the atoms held where r²SCAN+rVV10 left them after a search in PBEsol, and corrected for its size", "program": "VASP 6.6.1, with our DFT code for the band gap and the permittivities, and pydefect 0.10.1 for the correction"}, "notes": ["Charges from +1 to −1 were calculated, in a supercell of 72 atoms whose images lie 9.6 Å apart. There, at one mean-value k-point, away from Γ, VASP relaxed 13 defect structures with PBEsol, and then, with r²SCAN+rVV10, the best at each charge that the defect held. A relaxation stops, often at its first step in the second functional, once it is predicted to gain under 4 meV more in the first or 8 meV in the second, and that gain is counted. One that runs out of steps may have up to 50 meV left. The size correction (after Kumagai and Oba) uses a static permittivity of 4.5 to 18.0 by axis.", "Only its likeliest places were calculated, so a lower one may have been missed. Only the nearest neighbours are listed, so longer bonds may be left out.", "The remaining notes are on the crystal's structure and ground state.", "In our tests on oxides and fluorides of Cu or Ag that is beyond divalent, the gap in r²SCAN+rVV10 was typically 45 to 65% narrower than HSE06's, which may itself be too wide."], "caution": "Some of these results are doubtful; see the notes after them.", "values": {"host_band_gap_eV": 2.15, "stable_charges": [1, 0], "transition_levels": [{"charges": "+1/0", "above_valence_band_eV": 1.16, "below_conduction_band_eV": 0.99}]}, "structure": {"cell": {"a": 9.242, "b": 2.711, "c": 5.917, "beta": 122.2}, "sites": [["Cu", "2a", 0, 0, 0], ["As", "2d", 0, 0.5, 0.5], ["O", "4i", 0.1514, 0, 0.586], ["O", "4i", 0.4394, 0, 0.1384]], "relaxed_in": "r²SCAN+rVV10", "starting_structure": "a calculated one from the Alexandria database"}, "ground_state": {"method": "r²SCAN+rVV10", "program": "our DFT code", "energy_above_hull_meV_per_atom": 95, "magnetic_order": "none"}, "notes_on_the_results": {"notes": ["VASP then ran HSE06 on three of the defect's structures and on the perfect cell, with the atoms held. Those are the states that were stable in r²SCAN or might become so, and the hybrid hasn't tested any other charge. The valence-band top is the perfect cell's highest level, moved by r²SCAN's step from its k-point to the true top, and the gap of 2.1 eV is HSE06's by our DFT code.", "As the Fermi level rises through the gap, the defect's charge goes from +1 to 0. (+1/0) lies 1.16 eV above the valence-band top and 0.99 eV below the conduction-band bottom. No negative state was found to be stable in the gap.", "Counting from the valence-band top, the study from r²SCAN+rVV10's energies, in the same gap, has (+1/0) at 1.50 eV.", "At a charge of +1, it has 1 O at 1.01 Å. At a charge of 0, with one unpaired electron and 62% of the atoms' spin on one Cu, it has 1 O at 1.00 Å.", "At a charge of 0, HSE06 leaves a force of 1.2 eV/Å, net of any in the perfect cell, on an atom, so that state might gain up to some tenths of an eV by relaxing.", "The remaining notes are on the crystal's structure and ground state.", "Another structure of this formula, one built by analogy with a form of AuAsO₄, in space group C2/c, lies 16 meV per atom below the crystal."], "on_the_method": {"known_error": "This sort of defect wasn't checked systematically, but donors' levels deeper than 0.1 eV were 0.3 eV from measured ones on average, and anion vacancies' 0.5 eV."}}, "run_times": {"this_property": ["Our DFT code, r²SCAN single point, 2 runs (6 atoms): 6 s (144 k-points) and 8 s (675 k-points) on 4 vCPUs (AMD EPYC).", "Our DFT code, r²SCAN single point with band energies, 3 runs (6 atoms, 400 k-points): from 7 s (bands at 33 k-points) to 16 s (bands at 498 k-points) on 4 vCPUs (AMD EPYC), summing to 31 s.", "Our DFT code, HSE06 single point with band energies (6 atoms, 240 k-points, bands at 5 k-points): 69 s on 16 vCPUs (AMD EPYC).", "Our DFT code, r²SCAN single point with band energies (6 atoms, 288 k-points, bands at 4 k-points): 8 s on 4 vCPUs (AMD EPYC).", "Our DFT code, r²SCAN DFPT Γ-point phonons, permittivity and Born charges with their ground state (6 atoms, 400 k-points, further k-points of its own for the field's response): 18 s on 16 vCPUs (AMD EPYC).", "pydefect, finite-size charge corrections, 21 runs: 2 to 4 s each on 4 vCPUs (AMD EPYC), summing to 65 s.", "Its runs, timed or not, include those on the perfect crystal, and the semilocal search for the defect's structures."]}}